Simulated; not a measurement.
{"formula": "SrPdO(PO4)", "space_group": "C2/c", "property": "Bader charges", "method": {"name": "r²SCAN, with Bader's analysis of the density", "program": "our DFT code", "known_error": "In our tests on over 100 crystals, our DFT code's and VASP's mean charges of an element differed by 0.01 e in the median, and by about 0.3 e at most, in perchlorates, where our DFT code's match a calculation with all the electrons."}, "notes": ["Sites are numbered by element in the order of the structure's list, and are given only where an element's atoms differ by 0.05 e or more.", "A Bader charge is not an oxidation state: in a salt it's usually smaller, and in an alloy it also counts how the atoms share the space.", "Our own script averages the atoms' charges, and gives any maximum of the density on a bond between two like atoms of a non-metal or metalloid to those atoms.", "Electrons between the atoms, as in an electride, count as an atom's unless the density has a maximum there."], "values": {"mean_charges_e": {"Sr": 1.69, "Pd": 1.2, "P": 3.86, "O": -1.35}, "charges_of_unlike_sites_e": {"O1": -0.78, "O2": -1.54, "O3": -1.44}, "mean_basin_volumes_Å3": {"Sr": 16.1, "Pd": 15.6, "P": 2.9, "O": 13.9}}, "structure": {"cell": {"a": 6.45, "b": 10.47, "c": 6.745, "beta": 114.03}, "sites": [["Sr", "4e", 0, 0.3327, 0.25], ["Pd", "4a", 0, 0, 0], ["P", "4e", 0, 0.6495, 0.25], ["O", "4e", 0, 0.0797, 0.25], ["O", "8f", 0.1188, 0.2702, 0.64], ["O", "8f", 0.1703, 0.4413, 0.9274]], "relaxed_in": "r²SCAN", "starting_structure": "a calculated one from the Alexandria database"}, "ground_state": {"method": "r²SCAN", "program": "our DFT code", "energy_above_hull_meV_per_atom": 96, "magnetic_order": "none"}, "run_times": {"this_property": ["Our DFT code, r²SCAN single point with Bader charges (16 atoms, 448 k-points, spin-polarised): 85 s on 16 vCPUs (AMD EPYC)."]}}